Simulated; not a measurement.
{"formula": "Sc3Au2Ga4", "space_group": "C2/m", "property": "orbital make-up of the electronic states", "method": {"name": "r²SCAN, with Löwdin's projections of the states", "program": "our DFT code", "known_error": "In our tests on 61 crystals, our DFT code and VASP agreed within 0.05 eV on a centre and 1 point on a share nine times in ten, but another choice of orbitals often changes a share by 10 to 60% of itself, and typically moves a centre by 0.1 eV, or by 0.3 for an early metal's d and 0.7 for a metal's p."}, "notes": ["Our DFT code projects the states on free atoms' orbitals, made orthogonal by Löwdin's method, and our own script averages over energy, so counts and shares are approximate.", "A shell's centre is the mean energy of the middle 80% of its filled states, over all its element's atoms, and its marks are the means around their 10% and 90% points. Its count includes its share of the bonds, so a formally empty shell has one too.", "Energies are from the Fermi level, and states are counted down to −12 eV, or −17 for Sc 3d, Ga 4s and Ga 4p. A shell may have gaps between its marks, so its centre is a mean and needn't be a level. Weight in a distant band can pull a mark far out, and the centre too.", "Densities of states are of both spins, and are converged to about 5%, except beside narrow peaks and in dips. Those at the Fermi level are averaged over about 0.1 eV, so beside a steep edge they take in its tail.", "The rest of the states lies in shells that aren't named, such as most elements' outer s, or in no orbital, as between the atoms. Most metals' empty p shells aren't projected on, so their neighbours' counts and shares take in part of that weight.", "The d shell of Sc is wide enough to take in part of the neighbours' states, so its weight in the filled states and at the Fermi level can be too high.", "These states are calculated without spin–orbit coupling, which would split Au 5d."], "values": {"filled_shells": {"Sc 3d": {"electrons_per_atom": 1.8, "centre_eV": -2.3, "lower_mark_eV": -6.5, "upper_mark_eV": -0.3}, "Au 5d": {"electrons_per_atom": 9.5, "centre_eV": -5.53, "lower_mark_eV": -6.5, "upper_mark_eV": -4.3}, "Ga 4s": {"electrons_per_atom": 1.1, "centre_eV": -7.25, "lower_mark_eV": -9.8, "upper_mark_eV": -2.9}, "Ga 4p": {"electrons_per_atom": 2.6, "centre_eV": -3.41, "lower_mark_eV": -7.5, "upper_mark_eV": -1.0}}, "states_at_the_fermi_level_per_eV_per_atom": 0.43, "mean_states_per_eV_per_atom_in_ranges_from_the_fermi_level": {"−1.5 to 0 eV": 0.41, "−0.3 to 0 eV": 0.32, "0 to 0.3 eV": 0.62, "0 to 1.5 eV": 0.63}, "shares_at_the_fermi_level_percent": {"Sc 3d": 66, "Ga 4p": 16, "Au 5d": 4, "Ga 4s": 3, "the rest": 11}, "states_at_the_fermi_level_per_eV_per_atom_of_its_element": {"Sc 3d": 0.84, "Au 5d": 0.085, "Ga 4s": 0.025, "Ga 4p": 0.16}}, "structure": {"cell": {"a": 10.125, "b": 4.373, "c": 8.155, "beta": 115.04}, "sites": [["Sc", "2a", 0, 0, 0], ["Sc", "4i", 0.3287, 0, 0.342], ["Au", "4i", 0.3936, 0, 0.7267], ["Ga", "4i", 0.0284, 0, 0.3652], ["Ga", "4i", 0.2543, 0, 0.9227]], "relaxed_in": "r²SCAN", "starting_structure": "a calculated one from the Alexandria database"}, "ground_state": {"method": "r²SCAN", "program": "our DFT code", "energy_above_hull_meV_per_atom": 16, "magnetic_order": "none"}, "notes_on_the_results": {"notes": ["Within 1.5 eV of the Fermi level the density of states, per eV and atom and averaged over about 0.1 eV, is highest (1.13) at the upper end of that range. Within 1.5 eV of the Fermi level it is lowest (0.28) at −0.30 eV."]}, "run_times": {"this_property": ["Our DFT code, r²SCAN single point with density of states (9 atoms, 9×9×9 k-mesh, 17×17×17 k-mesh for the density of states): 79 s on 16 vCPUs (AMD EPYC)."]}}